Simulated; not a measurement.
{"subject": "Diffusion of Zr in place of Hf, with one Hf vacancy, at charge -4, along the (101) twin boundary of HfO2 (monoclinic)", "series": ["Vacancies, alone or with a guest, diffusing along the (101) twin boundary of HfO2 (monoclinic), in which the moving element or its charge changes", "Diffusion of Zr in place of Hf, with one Hf vacancy, at charge -4, along grain boundaries of HfO2 (monoclinic), in which the boundary changes"], "method": "Plane-wave PAW r²SCAN, at a cutoff of 540 eV, with no spin–orbit coupling, zero-point energy, tunnelling or entropy. The periodic cell has 240 sites and one defect, 9.5 Å from its images. Its size is fixed, as are the atoms at its second boundary, 16.9 Å away. The perfect crystal's cell has 240 sites, and meshes that are about as dense. A learned potential proposed the defect's forms and the hops between them, some of several atoms at once, within about 4.5 Å of the boundary. An optimiser of ours then relaxed on r²SCAN's forces the forms that might be lowest, and the forms and saddles of the lowest routes, aiming at 0.03 eV/Å, on 2 k-points and with a Gaussian smearing of 0.01 eV. Those runs had no spin. Hops in which atoms pass from site to site in a ring round the cell were left out. Each relaxed hop was traced from end to end, in steps that move no atom by more than about 0.7 Å, so a short one may have no points but its ends and its top. No frequencies were calculated. Each energy is a single point on 2 k-points, with a search for lower electronic states, extrapolated from a smearing of 0.01 eV. In the hybrids that search is the program's lighter one. The other methods are such single points on r²SCAN's deciding structures, on 2 k-points, scaled to their own volume of HfO2: HSE06 (510 eV, lengths × 1), DD-PBE0 (510 eV, lengths × 1.001) and PBEsol (510 eV, lengths × 0.9974). Lengths, charges and moments are r²SCAN's. DD-PBE0 is a dielectric-dependent hybrid, whose share of exact exchange, 0.22, is one over r²SCAN's electronic permittivity of the host. The cell's charge is fixed, on a uniform background, with no correction for its images. Levels are means over the k-points, counted from the perfect crystal's valence edge. One with little share near the defect is the host's. The cell's charge bends the bands, and so shifts them by tenths of an eV or more. A route is a chain of hops that carries Zr on without end, at least partly along the named direction, and its migration barrier is its highest point over that defect's lowest form. A guest and its vacancy or extra atom travel together, within about half the cell's width, so routes on which they part are left out. Of the host's atoms only Hf was sent from site to site, so forms and routes with antisites weren't sought, though any that turned up count. They could raise or lower the barrier. Each migration barrier counts from the lowest state in its own cell, so where the boundary binds the mover it can have a higher one than the crystal and still carry more.", "known_errors": "In random cases with a gap, a second search, twice as hard and on another potential, changed the easiest direction's value by 0.14 eV on average (10% of the mean value), and by over 0.1 eV in 2 of 12, and the other direction's by 0.05 eV on average (3% of the mean value), and by over 0.1 eV in 1 of 10. In tests, mostly of metals' grain boundaries, a new search in a cell of about twice the area changed the easiest direction's value by 0.15 eV on average (8% of the mean value), and by over 0.1 eV in 7 of 12, and the other direction's by 0.13 eV on average (6% of the mean value), and by over 0.1 eV in 3 of 11. One ordered boundary or interface at 0 K isn't a real one, which is more disordered and has many routes.", "lab_check": "This sort missed its lab check, of migration barriers in oxides. The mean error of r²SCAN was 2.69 eV for 6 measured activation energies, none in HfO₂ (75% of their size, with all of ours too low). Differences between movers in one oxide were off by 2.33 eV, or 166% of their measured size. A measured one can include the cost of forming the defect, which a migration barrier doesn't.", "clean_boundary": {"method": "r²SCAN", "crystal": "monoclinic", "disorientation_deg": 180.0, "energy_J_m2": 0.624, "excess_volume_A": 0.1, "roomiest_hole_radius_A": 2.08, "roomiest_hole_radius_in_the_bulk_A": 2.03, "repeat_in_coincidence_cells": 1, "found_by": "A search of 1,187 trials on interatomic potentials, ranked by the learned PET-MAD, varied the grains' slide, the boundary's number of atoms and its repeat, at the crystal's composition. r²SCAN relaxed the lowest candidates, and this is the lowest of those that ended soundly, or the simplest that ties with it."}, "gap_of_the_perfect_crystal_eV": {"r²SCAN": 4.59, "HSE06": 5.68, "DD-PBE0": 6.15, "PBEsol": 4.0}, "in_the_perfect_crystal": [{"defect": "Zr in place of Hf, with one Hf vacancy", "searched": {"PET-MAD": {"starts": 73, "forms": 73, "paths": 144}, "r²SCAN": {"forms": 44, "paths": 6}}, "forms": [{"form": "A", "Zr": {"neighbours_A": {"O": [1.91, 2.08, 2.17, 2.17, 2.27, 2.28, 2.34]}, "next_atom_beyond_those_A": 3.19, "Voronoi_volume_A3": 9.6, "from_the_nearest_Hf_site_A": 0.09, "Bader_charge_e": 2.62}, "emptiest_Hf_site_before_it_was_emptied": {"neighbours_A": {"O": [2.04, 2.05, 2.14, 2.14, 2.16, 2.24, 2.25]}, "next_atom_beyond_those_A": 3.31, "Voronoi_volume_A3": 9.2}, "nearest_atom_to_that_site_now_A": 2.14, "Zr_to_that_A": 3.83, "levels": {"r²SCAN": {"highest_filled": {"eV": 0.33, "share_near_the_defect": 0.72}, "lowest_empty": {"eV": 4.63, "share_near_the_defect": 0.03}}, "HSE06": {"highest_filled": {"eV": 0.34, "share_near_the_defect": 0.72}, "lowest_empty": {"eV": 5.73, "share_near_the_defect": 0.03}}}, "over_the_lowest_form_eV": {"r²SCAN": 0.0}}, {"form": "B", "Zr": {"neighbours_A": {"O": [1.93, 1.97, 2.07, 2.29, 2.31, 2.4, 2.45]}, "next_atom_beyond_those_A": 3.34, "Voronoi_volume_A3": 9.7, "from_the_nearest_Hf_site_A": 0.23, "Bader_charge_e": 2.65}, "emptiest_Hf_site_before_it_was_emptied": {"neighbours_A": {"O": [2.04, 2.05, 2.14, 2.14, 2.16, 2.24, 2.25]}, "next_atom_beyond_those_A": 3.31, "Voronoi_volume_A3": 9.2}, "nearest_atom_to_that_site_now_A": 2.14, "Zr_to_that_A": 3.09, "levels": {"r²SCAN": {"highest_filled": {"eV": 0.29, "share_near_the_defect": 0.76}, "lowest_empty": {"eV": 4.63, "share_near_the_defect": 0.01}}, "HSE06": {"highest_filled": {"eV": 0.31, "share_near_the_defect": 0.76}, "lowest_empty": {"eV": 5.72, "share_near_the_defect": 0.01}}}, "over_the_lowest_form_eV": {"r²SCAN": 0.02}}, {"form": "C", "Zr": {"neighbours_A": {"O": [1.91, 2.08, 2.17, 2.19, 2.21, 2.28, 2.36]}, "next_atom_beyond_those_A": 3.32, "Voronoi_volume_A3": 9.5, "from_the_nearest_Hf_site_A": 0.06, "Bader_charge_e": 2.63}, "emptiest_Hf_site_before_it_was_emptied": {"neighbours_A": {"O": [2.04, 2.05, 2.14, 2.14, 2.16, 2.24, 2.25]}, "next_atom_beyond_those_A": 3.31, "Voronoi_volume_A3": 9.2}, "nearest_atom_to_that_site_now_A": 2.14, "Zr_to_that_A": 3.86, "levels": {"r²SCAN": {"highest_filled": {"eV": 0.29, "share_near_the_defect": 0.8}, "lowest_empty": {"eV": 4.63, "share_near_the_defect": 0.02}}}, "over_the_lowest_form_eV": {"r²SCAN": 0.03}}, {"form": "D", "Zr": {"neighbours_A": {"O": [1.99, 2.07, 2.11, 2.12, 2.27, 2.28, 2.36]}, "next_atom_beyond_those_A": 3.19, "Voronoi_volume_A3": 9.4, "from_the_nearest_Hf_site_A": 0.14, "Bader_charge_e": 2.66}, "emptiest_Hf_site_before_it_was_emptied": {"neighbours_A": {"O": [2.04, 2.05, 2.14, 2.14, 2.16, 2.24, 2.25]}, "next_atom_beyond_those_A": 3.31, "Voronoi_volume_A3": 9.2}, "nearest_atom_to_that_site_now_A": 2.14, "Zr_to_that_A": 3.28, "levels": {"r²SCAN": {"highest_filled": {"eV": 0.33, "share_near_the_defect": 0.72}, "lowest_empty": {"eV": 4.62, "share_near_the_defect": 0.04}}}, "over_the_lowest_form_eV": {"r²SCAN": 0.05}}, {"form": "E", "Zr": {"neighbours_A": {"O": [1.91, 2.05, 2.08, 2.11, 2.15]}, "next_atom_beyond_those_A": 2.75, "Voronoi_volume_A3": 10.6, "from_the_nearest_Hf_site_A": 1.39, "Bader_charge_e": 2.61}, "emptiest_Hf_site_before_it_was_emptied": {"neighbours_A": {"O": [2.04, 2.05, 2.14, 2.14, 2.16, 2.24, 2.25]}, "next_atom_beyond_those_A": 3.31, "Voronoi_volume_A3": 9.2}, "nearest_atom_to_that_site_now_A": 2.07, "Zr_to_that_A": 2.46, "levels": {"r²SCAN": {"highest_filled": {"eV": 0.24, "share_near_the_defect": 0.54}, "lowest_empty": {"eV": 4.59, "share_near_the_defect": 0.16}}}, "over_the_lowest_form_eV": {"r²SCAN": 1.22}}], "main_hops": [{"hop": 1, "between_forms": ["E", "D"], "atoms_that_move_A": [["Zr", 2.34]], "Zr_at_the_top": {"neighbours_A": {"O": [1.88, 1.95, 2.0]}, "next_atom_beyond_those_A": 2.64, "Voronoi_volume_A3": 12.2, "Bader_charge_e": 2.57}, "levels": {"r²SCAN": {"highest_filled": {"eV": 0.15, "share_near_the_defect": 0.18}, "lowest_empty": {"eV": 4.61, "share_near_the_defect": 0.08}}, "HSE06": {"highest_filled": {"eV": 0.16, "share_near_the_defect": 0.18}, "lowest_empty": {"eV": 5.71, "share_near_the_defect": 0.06}}}, "top_over_its_two_ends_eV": {"r²SCAN": [1.6, 2.77]}, "top_over_the_lowest_form_eV": {"r²SCAN": 2.82}}], "lowest_route_in_any_direction": {"hops_in_a_repeat": 12, "repeat_A": 5.29, "highest_hop": 1, "migration_barrier_eV": {"r²SCAN": 2.82, "HSE06": 2.93, "DD-PBE0": 2.91, "PBEsol": 2.7}}}], "at_the_boundary": [{"defect": "Zr in place of Hf, with one Hf vacancy", "searched": {"PET-MAD": {"starts": 121, "forms": 176, "paths": 223}, "r²SCAN": {"forms": 62, "paths": 29, "further_tops_looked_at": 14}}, "forms": [{"form": "A", "Zr": {"height_A": 0.12, "neighbours_A": {"O": [1.93, 2.09, 2.18, 2.19, 2.25, 2.26, 2.38]}, "next_atom_beyond_those_A": 3.16, "Voronoi_volume_A3": 9.8, "from_the_nearest_Hf_site_A": 0.61, "Bader_charge_e": 2.65}, "emptiest_Hf_site_before_it_was_emptied": {"height_A": 1.63, "neighbours_A": {"O": [2.02, 2.12, 2.14, 2.16, 2.17, 2.18, 2.3]}, "next_atom_beyond_those_A": 3.4, "Voronoi_volume_A3": 9.5}, "nearest_atom_to_that_site_now_A": 1.89, "Zr_to_that_A": 3.33, "levels": {"r²SCAN": {"highest_filled": {"eV": 1.02, "share_near_the_defect": 0.84}, "lowest_empty": {"eV": 4.32, "share_near_the_defect": 0.0}}, "HSE06": {"highest_filled": {"eV": 1.1, "share_near_the_defect": 0.84}, "lowest_empty": {"eV": 5.41, "share_near_the_defect": 0.0}}}, "over_the_lowest_form_eV": {"r²SCAN": 0.0}}, {"form": "B", "Zr": {"height_A": 0.16, "neighbours_A": {"O": [2.03, 2.05, 2.06, 2.14, 2.15, 2.52, 2.56]}, "next_atom_beyond_those_A": 3.22, "Voronoi_volume_A3": 10.1, "from_the_nearest_Hf_site_A": 0.09, "Bader_charge_e": 2.67}, "emptiest_Hf_site_before_it_was_emptied": {"height_A": 1.63, "neighbours_A": {"O": [2.02, 2.12, 2.14, 2.16, 2.17, 2.18, 2.3]}, "next_atom_beyond_those_A": 3.4, "Voronoi_volume_A3": 9.5}, "nearest_atom_to_that_site_now_A": 1.89, "Zr_to_that_A": 3.88, "levels": {"r²SCAN": {"highest_filled": {"eV": 1.05, "share_near_the_defect": 0.74}, "lowest_empty": {"eV": 4.32, "share_near_the_defect": 0.0}}, "HSE06": {"highest_filled": {"eV": 1.14, "share_near_the_defect": 0.73}, "lowest_empty": {"eV": 5.41, "share_near_the_defect": 0.0}}}, "over_the_lowest_form_eV": {"r²SCAN": 0.0}}, {"form": "C", "Zr": {"height_A": 1.59, "neighbours_A": {"O": [2.0, 2.04, 2.08, 2.2, 2.22, 2.25, 2.38]}, "next_atom_beyond_those_A": 3.35, "Voronoi_volume_A3": 9.4, "from_the_nearest_Hf_site_A": 0.05, "Bader_charge_e": 2.66}, "emptiest_Hf_site_before_it_was_emptied": {"height_A": 1.63, "neighbours_A": {"O": [2.02, 2.12, 2.14, 2.16, 2.17, 2.18, 2.3]}, "next_atom_beyond_those_A": 3.4, "Voronoi_volume_A3": 9.5}, "nearest_atom_to_that_site_now_A": 1.91, "Zr_to_that_A": 5.09, "levels": {"r²SCAN": {"highest_filled": {"eV": 1.06, "share_near_the_defect": 0.73}, "lowest_empty": {"eV": 4.32, "share_near_the_defect": 0.0}}}, "over_the_lowest_form_eV": {"r²SCAN": 0.07}}, {"form": "D", "Zr": {"height_A": 1.59, "neighbours_A": {"O": [2.0, 2.01, 2.06, 2.15, 2.16, 2.34, 2.55]}, "next_atom_beyond_those_A": 3.37, "Voronoi_volume_A3": 9.8, "from_the_nearest_Hf_site_A": 0.12, "Bader_charge_e": 2.65}, "emptiest_Hf_site_before_it_was_emptied": {"height_A": 0.13, "neighbours_A": {"O": [2.05, 2.05, 2.07, 2.1, 2.27, 2.32, 2.39]}, "next_atom_beyond_those_A": 3.29, "Voronoi_volume_A3": 9.7}, "nearest_atom_to_that_site_now_A": 2.12, "Zr_to_that_A": 3.93, "levels": {"r²SCAN": {"highest_filled": {"eV": 1.24, "share_near_the_defect": 0.66}, "lowest_empty": {"eV": 4.37, "share_near_the_defect": 0.0}}}, "over_the_lowest_form_eV": {"r²SCAN": 0.49}}, {"form": "E", "Zr": {"height_A": 1.63, "neighbours_A": {"O": [1.99, 2.05, 2.12, 2.13, 2.19, 2.25, 2.42]}, "next_atom_beyond_those_A": 3.38, "Voronoi_volume_A3": 9.3, "from_the_nearest_Hf_site_A": 0.06, "Bader_charge_e": 2.65}, "emptiest_Hf_site_before_it_was_emptied": {"height_A": 1.63, "neighbours_A": {"O": [2.02, 2.12, 2.14, 2.16, 2.17, 2.18, 2.3]}, "next_atom_beyond_those_A": 3.4, "Voronoi_volume_A3": 9.5}, "nearest_atom_to_that_site_now_A": 1.79, "Zr_to_that_A": 5.18, "host_atoms_well_off_their_sites": 1, "levels": {"r²SCAN": {"highest_filled": {"eV": 0.9, "share_near_the_defect": 0.59}, "lowest_empty": {"eV": 4.37, "share_near_the_defect": 0.0}}}, "over_the_lowest_form_eV": {"r²SCAN": 2.58}}], "main_hops": [{"hop": 1, "between_forms": ["B", "D"], "atoms_that_move_A": [["Zr", 3.85]], "Zr_at_the_top": {"height_A": 0.79, "neighbours_A": {"O": [1.95, 2.02, 2.09, 2.14, 2.33]}, "next_atom_beyond_those_A": 2.7, "Voronoi_volume_A3": 10.8, "Bader_charge_e": 2.64}, "levels": {"r²SCAN": {"highest_filled": {"eV": 1.14, "share_near_the_defect": 0.75}, "lowest_empty": {"eV": 4.34, "share_near_the_defect": 0.0}}}, "top_over_its_two_ends_eV": {"r²SCAN": [2.6, 2.11]}, "top_over_the_lowest_form_eV": {"r²SCAN": 2.6}}, {"hop": 2, "between_forms": ["one that isn't listed", "one that isn't listed"], "atoms_that_move_A": [["Hf", 1.85]], "Hf_at_the_top": {"height_A": 0.03, "neighbours_A": {"O": [1.92, 2.0, 2.03, 2.05, 2.12]}, "next_atom_beyond_those_A": 2.96, "Voronoi_volume_A3": 10.4, "Bader_charge_e": 2.64}, "levels": {"r²SCAN": {"highest_filled": {"eV": 0.97, "share_near_the_defect": 0.39}, "lowest_empty": {"eV": 4.38, "share_near_the_defect": 0.0}}}, "top_over_the_lowest_form_eV": {"r²SCAN": 2.92}}, {"hop": 3, "between_forms": ["one that isn't listed", "one that isn't listed"], "atoms_that_move_A": [["Hf", 1.85]], "Hf_at_the_top": {"height_A": 0.02, "neighbours_A": {"O": [1.92, 2.0, 2.03, 2.05, 2.11]}, "next_atom_beyond_those_A": 2.96, "Voronoi_volume_A3": 10.4, "Bader_charge_e": 2.64}, "levels": {"r²SCAN": {"highest_filled": {"eV": 0.97, "share_near_the_defect": 0.38}, "lowest_empty": {"eV": 4.38, "share_near_the_defect": 0.0}}}, "top_over_the_lowest_form_eV": {"r²SCAN": 2.97}}, {"hop": 4, "between_forms": ["one that isn't listed", "one that isn't listed"], "atoms_that_move_A": [["Hf", 1.83]], "Hf_at_the_top": {"height_A": 0.03, "neighbours_A": {"O": [1.92, 2.0, 2.03, 2.04, 2.12]}, "next_atom_beyond_those_A": 2.96, "Voronoi_volume_A3": 10.4, "Bader_charge_e": 2.64}, "levels": {"r²SCAN": {"highest_filled": {"eV": 0.95, "share_near_the_defect": 0.75}, "lowest_empty": {"eV": 4.38, "share_near_the_defect": 0.0}}, "HSE06": {"highest_filled": {"eV": 1.02, "share_near_the_defect": 0.74}, "lowest_empty": {"eV": 5.47, "share_near_the_defect": 0.0}}}, "top_over_the_lowest_form_eV": {"r²SCAN": 2.99}}, {"hop": 5, "between_forms": ["C", "E"], "atoms_that_move_A": [["Hf", 1.85]], "Hf_at_the_top": {"height_A": 0.03, "neighbours_A": {"O": [1.92, 2.0, 2.04, 2.04, 2.12]}, "next_atom_beyond_those_A": 2.96, "Voronoi_volume_A3": 10.4, "Bader_charge_e": 2.64}, "levels": {"r²SCAN": {"highest_filled": {"eV": 0.96, "share_near_the_defect": 0.37}, "lowest_empty": {"eV": 4.38, "share_near_the_defect": 0.0}}, "HSE06": {"highest_filled": {"eV": 1.04, "share_near_the_defect": 0.36}, "lowest_empty": {"eV": 5.47, "share_near_the_defect": 0.0}}}, "top_over_its_two_ends_eV": {"r²SCAN": [2.94, 0.43]}, "top_over_the_lowest_form_eV": {"r²SCAN": 3.01}}], "lowest_route_along_[010]": {"hops_in_a_repeat": 46, "repeat_A": {"[010]": 10.36, "[-101]": 7.94}, "highest_hop": 5, "migration_barrier_eV": {"r²SCAN": 3.01, "HSE06": 2.98, "DD-PBE0": 2.95, "PBEsol": 2.92}}, "lowest_route_along_[-101]": {"hops_in_a_repeat": 46, "repeat_A": {"[010]": 10.36, "[-101]": 7.94}, "highest_hop": 5, "migration_barrier_eV": {"r²SCAN": 3.01, "HSE06": 2.98, "DD-PBE0": 2.95, "PBEsol": 2.92}}}], "result": {"in the perfect crystal": {"migration_barrier_eV": {"r²SCAN": 2.82, "HSE06": 2.93, "DD-PBE0": 2.91, "PBEsol": 2.7}}, "along [010]": {"migration_barrier_eV": {"r²SCAN": 3.01, "HSE06": 2.98, "DD-PBE0": 2.95, "PBEsol": 2.92}}, "along [-101]": {"migration_barrier_eV": {"r²SCAN": 3.01, "HSE06": 2.98, "DD-PBE0": 2.95, "PBEsol": 2.92}}, "easiest_direction_less_the_perfect_crystal_eV": {"r²SCAN": 0.19, "HSE06": 0.05, "DD-PBE0": 0.05, "PBEsol": 0.22}, "agreement": "In r²SCAN and PBEsol the migration barrier is higher along the boundary. In HSE06 and DD-PBE0 the difference is within 0.05 eV of zero. They span 0.17 eV, or 77% of the largest. A charged cell gives no segregation energy, so this doesn't say whether the boundary carries more or less than the crystal. A barrier can be higher only because the defect is bound.", "log10_rates": {"about": "The common logarithm of (kT/h) exp(−E/kT), per second, with that migration barrier as E. The prefactor is assumed, and entropies and correlation are left out, so it may be off by a few powers of ten. It's for a defect that is already there.", "at_400_C": {"easiest direction": {"r²SCAN": -9.4, "HSE06": -9.2, "DD-PBE0": -8.9, "PBEsol": -8.7, "spread": 0.7}, "perfect crystal": {"r²SCAN": -8.0, "HSE06": -8.8, "DD-PBE0": -8.6, "PBEsol": -7.1, "spread": 1.7}}, "at_1000_C": {"easiest direction": {"r²SCAN": 1.5, "HSE06": 1.6, "DD-PBE0": 1.7, "PBEsol": 1.9, "spread": 0.4}, "perfect crystal": {"r²SCAN": 2.3, "HSE06": 1.8, "DD-PBE0": 1.9, "PBEsol": 2.7, "spread": 0.9}}}}, "structures": {"of": "Zr in place of Hf, with one Hf vacancy, at the boundary, relaxed in r²SCAN", "cell_A": [[5.1817, 7.9432, 0.0], [-5.1817, 7.9432, 0.0], [0.0, 0.0, 33.8204]], "boundary_at_z_A": 16.91, "symbols": "O O O O O O O O O O O O O O O O O O O O O O O O Hf Hf Hf Hf Hf Hf Hf Hf Hf Hf Hf Hf O O O O O O O O O O O O O O O O O O O O O O O O O O O O O O O O O O O O O O O O O O O O O O O O O O O O O O O O O O O O O O O O O O O O O O O O O O O O O O O O O O O O O O O O O O O O O O O O O O O O O O O O O O O O O O O O O O O O O O O O O O O O O O O O O O O O O O O O Hf Hf Hf Hf Hf Hf Hf Hf Hf Hf Hf Hf Hf Hf Hf Hf Hf Hf Hf Hf Hf Hf Hf Hf Hf Hf Hf Hf Hf Hf Hf Hf Hf Hf Hf Hf Hf Hf Hf Hf Hf Hf Hf Hf Hf Hf Hf Hf Hf Hf Hf Hf Hf Hf Hf Hf Hf Hf Hf Hf Hf Hf Hf Hf Hf Hf Zr", "lowest_form_A": [[1.34, 6.0, 0.19], [4.13, 1.2, 0.31], [3.58, 6.89, 1.5], [1.24, 3.82, 1.57], [3.8, 3.7, 1.83], [1.56, 0.46, 1.91], [1.56, 4.44, 31.91], [3.8, 7.67, 31.99], [1.24, 7.79, 32.25], [3.58, 2.91, 32.32], [4.13, 5.17, 33.51], [1.34, 2.02, 33.63], [1.34, 13.94, 0.19], [4.13, 9.14, 0.31], [3.58, 14.83, 1.5], [1.24, 11.76, 1.57], [3.8, 11.64, 1.83], [1.56, 8.41, 1.91], [1.56, 12.38, 31.91], [3.8, 15.61, 31.99], [1.24, 15.74, 32.25], [3.58, 10.86, 32.32], [4.13, 13.11, 33.51], [1.34, 9.97, 33.63], [2.46, 0.02, 0.13], [4.99, 5.44, 1.63], [0.19, 2.0, 1.74], [0.19, 5.97, 32.08], [4.99, 1.47, 32.19], [2.46, 3.99, 33.69], [2.46, 7.96, 0.13], [4.99, 13.39, 1.63], [0.19, 9.94, 1.74], [0.19, 13.91, 32.08], [4.99, 9.41, 32.19], [2.46, 11.93, 33.69], [4.17, 1.02, 3.11], [1.27, 5.88, 3.13], [3.93, 5.66, 3.64], [0.96, 2.58, 3.67], [3.54, 3.03, 4.78], [1.32, 7.92, 4.81], [3.84, 7.72, 5.3], [1.69, 4.7, 5.34], [4.26, 5.05, 6.47], [1.27, 2.03, 6.49], [3.92, 1.83, 6.98], [0.89, 6.77, 7.02], [3.51, 7.09, 8.14], [1.32, 4.08, 8.15], [3.85, 3.89, 8.66], [1.7, 0.87, 8.71], [4.26, 1.21, 9.83], [1.28, 6.12, 9.84], [3.94, 5.96, 10.36], [0.93, 2.91, 10.38], [3.64, 3.38, 11.49], [1.35, 0.28, 11.55], [3.86, -0.03, 12.02], [1.68, 4.93, 12.09], [4.2, 5.44, 13.24], [1.25, 2.34, 13.22], [3.85, 2.03, 13.54], [0.94, 6.97, 13.79], [3.49, 7.45, 15.19], [1.32, 4.29, 15.08], [3.83, 4.13, 15.26], [1.72, 1.19, 15.37], [0.91, 6.95, 16.61], [3.7, 1.96, 17.0], [4.14, 5.55, 17.22], [1.05, 2.79, 17.25], [1.69, 5.06, 18.39], [3.92, 0.05, 18.52], [1.35, 0.34, 18.87], [3.66, 3.49, 18.96], [0.95, 2.99, 20.08], [3.94, 6.05, 20.12], [1.28, 6.2, 20.65], [4.22, 1.33, 20.65], [1.67, 0.95, 21.76], [3.85, 3.98, 21.8], [1.32, 4.18, 22.31], [3.51, 7.18, 22.32], [0.88, 6.88, 23.44], [3.91, 1.92, 23.48], [1.26, 2.13, 23.97], [4.28, 5.12, 24.01], [1.72, 4.84, 25.11], [3.85, 7.82, 25.15], [1.33, 0.1, 25.65], [3.48, 3.07, 25.69], [0.87, 2.8, 26.79], [3.92, 5.77, 26.84], [1.26, 5.99, 27.33], [4.28, 1.04, 27.35], [1.69, 0.73, 28.47], [3.84, 3.72, 28.51], [1.31, 3.94, 29.01], [3.53, 6.98, 29.03], [0.95, 6.55, 30.14], [3.92, 1.68, 30.17], [1.27, 1.9, 30.68], [4.18, 4.98, 30.7], [4.17, 8.96, 3.11], [1.27, 13.82, 3.13], [3.93, 13.6, 3.64], [0.96, 10.52, 3.67], [3.54, 10.97, 4.78], [1.32, 15.86, 4.81], [3.85, 15.66, 5.3], [1.69, 12.65, 5.34], [4.27, 12.98, 6.47], [1.27, 9.98, 6.49], [3.93, 9.77, 6.98], [0.89, 14.72, 7.03], [3.51, 15.03, 8.14], [1.33, 12.05, 8.14], [3.85, 11.82, 8.68], [1.7, 8.82, 8.71], [4.26, 9.16, 9.83], [1.28, 14.09, 9.87], [3.94, 13.87, 10.34], [0.91, 10.89, 10.34], [3.58, 11.28, 11.52], [1.3, 8.11, 11.53], [3.86, 8.02, 12.04], [1.67, 12.92, 12.11], [4.18, 13.29, 13.24], [1.44, 10.25, 12.93], [3.97, 10.02, 13.73], [0.9, 15.0, 13.79], [3.55, 15.37, 15.0], [1.49, 12.48, 15.21], [3.94, 12.01, 15.32], [1.74, 9.35, 15.23], [0.99, 14.91, 16.66], [3.93, 9.96, 16.74], [3.88, 13.75, 17.11], [1.37, 10.31, 17.51], [1.59, 12.93, 18.38], [3.87, 8.07, 18.45], [1.29, 8.14, 18.9], [3.63, 11.44, 18.86], [0.95, 10.92, 20.12], [3.93, 13.94, 20.12], [1.28, 14.16, 20.6], [4.21, 9.29, 20.62], [1.68, 8.89, 21.76], [3.84, 11.91, 21.79], [1.32, 12.14, 22.31], [3.5, 15.11, 22.32], [0.88, 14.82, 23.44], [3.92, 9.87, 23.47], [1.26, 10.08, 23.97], [4.28, 13.05, 24.01], [1.72, 12.79, 25.11], [3.85, 15.76, 25.15], [1.33, 8.04, 25.65], [3.48, 11.01, 25.68], [0.87, 10.74, 26.79], [3.92, 13.72, 26.84], [1.26, 13.93, 27.33], [4.28, 8.98, 27.35], [1.69, 8.67, 28.47], [3.84, 11.67, 28.51], [1.31, 11.88, 29.01], [3.53, 14.92, 29.03], [0.95, 14.5, 30.14], [3.92, 9.62, 30.17], [1.27, 9.84, 30.68], [4.18, 12.92, 30.7], [2.81, 7.47, 3.38], [2.38, 4.04, 3.47], [4.96, 1.59, 5.05], [0.22, 6.09, 5.16], [2.82, 3.64, 6.74], [2.38, 0.2, 6.85], [4.97, 5.7, 8.44], [0.22, 2.25, 8.54], [2.8, 7.74, 10.13], [2.4, 4.31, 10.24], [5.0, 1.84, 11.82], [0.21, 6.32, 11.94], [2.88, 3.85, 13.49], [2.41, 0.51, 13.54], [4.96, 5.9, 15.23], [0.22, 2.55, 15.27], [2.85, 3.85, 17.01], [0.18, 6.38, 18.49], [4.96, 1.9, 18.66], [2.39, 4.42, 20.23], [2.8, 7.82, 20.32], [0.21, 2.35, 21.9], [4.98, 5.78, 22.02], [2.37, 0.3, 23.61], [2.8, 3.74, 23.72], [0.21, 6.2, 25.3], [4.96, 1.69, 25.4], [2.37, 4.16, 26.98], [2.81, 7.59, 27.09], [0.21, 2.11, 28.67], [4.96, 5.55, 28.78], [2.38, 0.06, 30.36], [2.81, 3.49, 30.45], [2.81, 15.41, 3.38], [2.38, 11.98, 3.47], [4.96, 9.53, 5.05], [0.21, 14.03, 5.16], [2.81, 11.58, 6.75], [2.37, 8.15, 6.85], [4.97, 13.62, 8.43], [0.22, 10.21, 8.53], [2.83, 15.68, 10.12], [2.38, 12.26, 10.25], [4.96, 9.83, 11.81], [0.22, 14.34, 11.96], [2.68, 11.8, 13.56], [2.38, 8.43, 13.63], [4.96, 13.86, 15.17], [2.73, 15.96, 16.75], [2.61, 11.83, 16.93], [0.18, 14.42, 18.5], [4.99, 9.9, 18.61], [2.39, 12.33, 20.19], [2.79, 15.76, 20.34], [0.22, 10.3, 21.93], [4.97, 13.72, 22.03], [2.37, 8.24, 23.6], [2.8, 11.68, 23.71], [0.21, 14.14, 25.3], [4.96, 9.64, 25.4], [2.37, 12.1, 26.98], [2.81, 15.53, 27.09], [0.21, 10.05, 28.67], [4.96, 13.49, 28.78], [2.38, 8.0, 30.36], [2.81, 11.43, 30.45], [2.37, 8.42, 16.79]], "top_of_the_easiest_route_A": [[1.34, 6.0, 0.19], [4.13, 1.2, 0.31], [3.58, 6.89, 1.5], [1.24, 3.82, 1.57], [3.8, 3.7, 1.83], [1.56, 0.46, 1.91], [1.56, 4.44, 31.91], [3.8, 7.67, 31.99], [1.24, 7.79, 32.25], [3.58, 2.91, 32.32], [4.13, 5.17, 33.51], [1.34, 2.02, 33.63], [1.34, 13.94, 0.19], [4.13, 9.14, 0.31], [3.58, 14.83, 1.5], [1.24, 11.76, 1.57], [3.8, 11.64, 1.83], [1.56, 8.41, 1.91], [1.56, 12.38, 31.91], [3.8, 15.61, 31.99], [1.24, 15.74, 32.25], [3.58, 10.86, 32.32], [4.13, 13.11, 33.51], [1.34, 9.97, 33.63], [2.46, 0.02, 0.13], [4.99, 5.44, 1.63], [0.19, 2.0, 1.74], [0.19, 5.97, 32.08], [4.99, 1.47, 32.19], [2.46, 3.99, 33.69], [2.46, 7.96, 0.13], [4.99, 13.39, 1.63], [0.19, 9.94, 1.74], [0.19, 13.91, 32.08], [4.99, 9.41, 32.19], [2.46, 11.93, 33.69], [4.18, 1.0, 3.11], [1.27, 5.87, 3.14], [3.93, 5.64, 3.63], [0.95, 2.58, 3.67], [3.53, 2.98, 4.76], [1.32, 7.9, 4.8], [3.84, 7.68, 5.28], [1.71, 4.69, 5.33], [4.29, 4.98, 6.44], [1.26, 2.0, 6.47], [3.92, 1.77, 6.95], [0.86, 6.75, 7.01], [3.47, 7.0, 8.1], [1.33, 4.03, 8.13], [3.85, 3.81, 8.63], [1.74, 0.85, 8.68], [4.31, 1.09, 9.76], [1.27, 6.06, 9.8], [3.92, 5.85, 10.3], [0.86, 2.88, 10.34], [3.51, 3.12, 11.44], [1.32, 0.2, 11.45], [3.85, -0.06, 11.97], [1.71, 4.88, 12.02], [4.24, 5.2, 13.09], [1.3, 2.24, 13.12], [3.97, 1.96, 13.64], [0.96, 6.92, 13.68], [3.86, 7.42, 14.87], [1.33, 4.31, 14.85], [3.79, 3.92, 15.3], [1.58, 1.06, 15.33], [1.17, 6.26, 16.54], [4.1, 1.39, 16.68], [4.04, 5.82, 16.88], [0.94, 3.13, 17.17], [1.64, 5.33, 18.64], [3.25, 0.3, 18.66], [0.61, 0.37, 17.79], [3.38, 3.54, 18.63], [0.92, 3.05, 20.03], [3.84, 6.11, 20.25], [1.34, 6.28, 20.84], [4.07, 1.57, 20.65], [1.63, 1.01, 21.82], [3.86, 4.06, 21.84], [1.32, 4.18, 22.31], [3.6, 7.42, 22.36], [0.94, 6.89, 23.5], [3.93, 2.0, 23.5], [1.28, 2.19, 24.04], [4.23, 5.24, 24.02], [1.69, 4.85, 25.14], [3.84, 7.89, 25.18], [1.33, 0.15, 25.71], [3.51, 3.15, 25.71], [0.88, 2.82, 26.82], [3.92, 5.82, 26.85], [1.26, 6.02, 27.35], [4.27, 1.09, 27.37], [1.69, 0.75, 28.5], [3.84, 3.75, 28.53], [1.31, 3.96, 29.03], [3.54, 7.01, 29.05], [0.96, 6.56, 30.16], [3.93, 1.69, 30.19], [1.27, 1.91, 30.7], [4.17, 5.0, 30.71], [4.18, 8.94, 3.11], [1.27, 13.81, 3.14], [3.93, 13.58, 3.63], [0.95, 10.52, 3.67], [3.52, 10.93, 4.77], [1.32, 15.84, 4.8], [3.84, 15.62, 5.28], [1.71, 12.64, 5.33], [4.29, 12.92, 6.44], [1.26, 9.94, 6.47], [3.92, 9.72, 6.95], [0.86, 14.7, 7.01], [3.47, 14.94, 8.1], [1.33, 11.99, 8.14], [3.85, 11.75, 8.63], [1.74, 8.8, 8.68], [4.29, 9.04, 9.77], [1.26, 14.03, 9.82], [3.93, 13.79, 10.3], [0.88, 10.82, 10.34], [3.5, 11.11, 11.44], [1.3, 8.09, 11.43], [3.86, 7.91, 11.99], [1.68, 12.81, 12.01], [4.24, 13.18, 13.12], [1.35, 10.09, 13.1], [3.95, 10.01, 13.67], [0.99, 14.8, 13.62], [3.56, 15.36, 14.84], [1.26, 11.98, 14.86], [3.8, 12.15, 15.35], [1.64, 8.9, 15.42], [1.42, 14.16, 16.15], [4.04, 9.81, 16.53], [3.86, 14.13, 17.05], [0.83, 10.97, 17.2], [1.67, 13.36, 18.55], [3.23, 8.51, 18.56], [0.79, 8.26, 19.02], [3.48, 11.6, 18.6], [0.87, 11.02, 20.02], [4.01, 14.04, 20.14], [1.41, 14.29, 20.88], [4.22, 9.38, 20.56], [1.63, 8.97, 21.78], [3.83, 12.0, 21.78], [1.29, 12.16, 22.31], [3.64, 15.29, 22.4], [0.92, 14.89, 23.5], [3.93, 9.96, 23.48], [1.28, 10.14, 24.02], [4.26, 13.13, 24.03], [1.69, 12.81, 25.13], [3.85, 15.81, 25.18], [1.32, 8.09, 25.7], [3.49, 11.08, 25.7], [0.88, 10.77, 26.82], [3.92, 13.75, 26.86], [1.26, 13.97, 27.35], [4.27, 9.03, 27.38], [1.69, 8.69, 28.5], [3.84, 11.69, 28.53], [1.31, 11.9, 29.03], [3.54, 14.95, 29.05], [0.95, 14.5, 30.16], [3.93, 9.63, 30.19], [1.27, 9.85, 30.7], [4.17, 12.94, 30.71], [2.81, 7.45, 3.36], [2.38, 4.02, 3.45], [4.96, 1.56, 5.02], [0.22, 6.06, 5.13], [2.81, 3.59, 6.71], [2.37, 0.16, 6.81], [4.96, 5.63, 8.39], [0.22, 2.19, 8.49], [2.8, 7.67, 10.08], [2.38, 4.22, 10.18], [5.02, 1.73, 11.76], [0.24, 6.27, 11.85], [2.82, 3.76, 13.41], [2.37, 0.39, 13.51], [5.03, 5.66, 15.01], [4.0, 7.82, 16.94], [2.38, 4.56, 16.88], [0.09, 6.54, 18.49], [4.75, 2.03, 18.62], [2.46, 4.47, 20.27], [2.71, 7.86, 20.39], [0.17, 2.41, 21.88], [4.95, 5.91, 22.01], [2.36, 0.39, 23.7], [2.81, 3.8, 23.73], [0.22, 6.24, 25.32], [4.97, 1.75, 25.42], [2.37, 4.19, 27.0], [2.81, 7.63, 27.1], [0.22, 2.13, 28.69], [4.96, 5.57, 28.79], [2.38, 0.07, 30.37], [2.81, 3.5, 30.45], [2.81, 15.4, 3.36], [2.38, 11.97, 3.45], [4.96, 9.5, 5.02], [0.22, 14.01, 5.13], [2.81, 11.54, 6.71], [2.37, 8.1, 6.82], [4.97, 13.57, 8.39], [0.22, 10.14, 8.49], [2.82, 15.62, 10.06], [2.37, 12.18, 10.17], [4.96, 9.72, 11.75], [0.22, 14.24, 11.81], [2.78, 11.75, 13.44], [2.42, 8.32, 13.72], [4.92, 13.9, 15.12], [0.17, 10.2, 15.35], [2.49, 15.8, 16.8], [2.29, 12.4, 16.97], [4.84, 10.12, 18.6], [2.28, 12.49, 20.16], [2.8, 15.78, 20.56], [0.19, 10.39, 21.89], [5.0, 13.76, 22.07], [2.37, 8.33, 23.64], [2.79, 11.75, 23.7], [0.21, 14.2, 25.31], [4.96, 9.7, 25.42], [2.37, 12.14, 26.99], [2.81, 15.57, 27.11], [0.22, 10.07, 28.69], [4.96, 13.51, 28.79], [2.38, 8.01, 30.36], [2.81, 11.44, 30.45], [0.2, 2.58, 15.25]]}, "run_times": ["search for forms and paths on the learned potential PET-MAD, 3 runs (239 atoms): 4 to 11,778 s each on 16 vCPUs (AMD EPYC, AMD EPYC 9755).", "r²SCAN relaxations of forms, paths and saddles in the DFT code, 52 runs (239 atoms): 23 to 132 s each on one H100.", "search for forms and paths on the learned potential PET-MAD, 15 runs (239 atoms): 4 to 11,205 s each on 8 vCPUs (AMD EPYC, AMD EPYC 9755, Intel Xeon).", "r²SCAN single point, with a search for lower electronic states, in the DFT code, 18 runs (239 to 240 atoms): 26 to 48 s each on one H100.", "HSE06 stresses of the perfect crystal, for its lattice, in the DFT code (12 atoms): 42 s on 16 vCPUs (AMD EPYC).", "HSE06 single point, with a search for lower electronic states, in the DFT code, 8 runs (239 to 240 atoms): 80 to 104 s each on one H100.", "r²SCAN electronic permittivity of the perfect crystal (12 atoms): 29 s on 16 vCPUs (AMD EPYC).", "DD-PBE0 stresses of the perfect crystal, for its lattice, in the DFT code (12 atoms): 34 s on 16 vCPUs (AMD EPYC).", "DD-PBE0 single point, with a search for lower electronic states, in the DFT code, 7 runs (239 atoms): 90 to 101 s each on one H100.", "PBEsol stresses of the perfect crystal, for its lattice, in the DFT code (12 atoms): 10 s on 16 vCPUs (AMD EPYC).", "PBEsol single point, with a search for lower electronic states, in the DFT code, 8 runs (239 to 240 atoms): 17 to 31 s each on one H100.", "DD-PBE0 single point, with a search for lower electronic states, in the DFT code, 2 runs (240 atoms): 86 to 99 s each on one H200.", "r²SCAN band edges of the perfect crystal (12 atoms): 5 s on 16 vCPUs (AMD EPYC).", "HSE06 band edges of the perfect crystal (12 atoms): 14 s on 16 vCPUs (AMD EPYC).", "DD-PBE0 band edges of the perfect crystal (12 atoms): 16 s on 16 vCPUs (AMD EPYC).", "PBEsol band edges of the perfect crystal (12 atoms): 4 s on 16 vCPUs (AMD EPYC).", "r²SCAN relaxations of forms, paths and saddles in the DFT code, 51 runs (239 atoms): 194 to 2,585 s each on 16 vCPUs (AMD EPYC 9755, Intel Xeon 6975P-C, Intel Xeon Platinum 8259CL, Intel Xeon Platinum 8488C).", "HSE06 single point, with a search for lower electronic states, in the DFT code (240 atoms): 86 s on one H200.", "PBEsol single point, with a search for lower electronic states, in the DFT code (240 atoms): 21 s on one H200."]}